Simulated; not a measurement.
{"formula": "SiO2", "space_group": "P3_221", "property": "point defect", "of": {"defect": "interstitial Na"}, "method": {"name": "HSE06 supercell at one k-point, with the atoms relaxed from where r²SCAN left them after a search in PBEsol, and corrected for its size, with r²SCAN's changes of energy in a larger supercell of 162 atoms", "program": "VASP 6.6.1, with our DFT code for the band gap and the permittivities, and pydefect 0.10.1 for the correction", "known_error": "This sort of defect wasn't checked systematically, but donors' levels deeper than 0.1 eV were 0.3 eV from measured ones on average, and anion vacancies' 0.5 eV; those tests had no larger supercell and no relaxation in the hybrid. This method failed a later check on impurities of many sorts, though it would have passed without the cases in Ge. It missed 11 of 52 measured levels, and we allowed at most a fifth. With each missed one put at a band edge, it was off by 17% of the gap on average, and a guess of mid-gap by 24%. That leaves out 54 more, which it hadn't settled or hadn't been run for. Of the 33 in hosts other than Ge it missed 2, and was off by 9%, against that guess's 24%."}, "notes": ["Charges from +1 to −1 were calculated, in a supercell of 72 atoms whose images lie 9.8 Å apart. There, at one mean-value k-point, away from Γ, VASP relaxed nine defect structures with PBEsol, and then, with r²SCAN, the best at each charge that the defect held. A relaxation stops, often at its first step in the second functional, once it is predicted to gain under 4 meV more in the first or 8 meV in the second, and that gain is counted. One that runs out of steps may have up to 50 meV left. The size correction (after Kumagai and Oba) uses a static permittivity of 4.4 to 4.6 by axis.", "Only the nearest neighbours are listed, so longer bonds may be left out.", "The remaining notes are on the crystal's structure and ground state.", "The gap in r²SCAN is typically 20 to 30% too narrow, by our tests."], "caution": "Some of these results are doubtful; see the notes after them.", "values": {"host_band_gap_eV": 7.81, "stable_charges": [1, 0], "further_charges_may_be_stable": true, "transition_levels": [{"charges": "+1/0", "above_valence_band_eV": null, "below_conduction_band_eV": null}]}, "structure": {"cell": {"a": 4.923, "c": 5.418}, "sites": [["Si", "3a", 0.4693, 0, "2/3"], ["O", "6c", 0.1448, 0.7315, 0.5483]], "relaxed_in": "r²SCAN", "starting_structure": "a measured one from the Crystallography Open Database"}, "ground_state": {"method": "r²SCAN", "program": "our DFT code", "energy_above_hull_meV_per_atom": 0, "magnetic_order": "none"}, "notes_on_the_results": {"notes": ["VASP then relaxed the perfect cell and two of the defect's structures in HSE06, on the same lattice. The perfect cell's atoms moved by up to 0.02 Å, which gained 0.05 eV, and the defect's structures were given the same moves beforehand. The valence-band top is the perfect cell's highest level, moved by r²SCAN's step from its k-point to the true top. The gap of 7.81 eV is HSE06's by our DFT code on r²SCAN's structure, plus the 0.03 eV by which relaxing widened it at the cell's k-point.", "With r²SCAN, VASP also relaxed the states that are stable or nearly so in a larger supercell, of 162 atoms whose images lie 13.8 Å apart, and corrected them likewise. That changed their energies by +0.06 eV at +1 and −0.04 eV at 0. HSE06 wasn't run in that cell, and its energies at those charges are given the same changes.", "As the Fermi level rises through the gap, the defect's charge goes from +1 to 0. (+1/0) isn't settled: at a charge of 0, the study in r²SCAN, with self-interaction taken out, traps its electron, and the hybrid binds it less than that study does, and by under 0.6 eV if at all, starting from a structure from that study. It isn't known whether the defect can turn negative.", "Counting from the valence-band top, the study from r²SCAN's energies, in HSE06's gap of 7.78 eV on r²SCAN's structure, has (+1/0) at 6.30 eV. That study's energy at a charge of 0 isn't plain r²SCAN's, whose self-interaction tends to spread a carrier. The trapped electron's energy is taken from its orbital, as calculated in the same structure without that carrier.", "At a charge of +1, it has 6 O at 2.18 to 2.45 Å.", "The defect's own relaxation in HSE06 gained 0.01 eV at +1. With self-interaction taken out, the study in r²SCAN traps an electron 1.48 eV from the conduction-band bottom, at a charge of 0. Methods can differ by half an eV or more on such a carrier, even on one structure.", "These further numbers aren't settled. A state at a charge of 0 isn't counted, since a carrier is bound less than in r²SCAN with its self-interaction taken out. If it is counted, then by HSE06's own states, at +1 and 0, (+1/0) lies 0.43 eV below the conduction-band bottom.", "No starting structure put a second electron into the first one's distortion, so a state with two may lie lower than any here, which would deepen its level or add one.", "HSE06 often makes so wide a gap too narrow, by a few tenths of an eV or, in the widest, by over 2 eV, so levels may lie further from one edge or both than is given, and one just inside the true gap may be missed."]}, "run_times": {"this_property": ["Our DFT code, r²SCAN single point (9 atoms, 5×5×5 k-mesh): 3 s on 4 vCPUs (AMD EPYC).", "Our DFT code, HSE06 single point with band energies (9 atoms, 4×4×4 k-mesh, bands at 3 k-points): 11 s on 16 vCPUs (AMD EPYC).", "Our DFT code, r²SCAN single point with band energies (9 atoms, 180 k-points, bands at 4 k-points): 4 s on 4 vCPUs (AMD EPYC).", "Our DFT code, r²SCAN DFPT Γ-point phonons, permittivity and Born charges with their ground state (9 atoms, 5×5×5 k-mesh, 5×5×5 k-mesh for the density and further k-points of its own for the field's response): 11 s on 16 vCPUs (AMD EPYC).", "pydefect, finite-size charge corrections, 19 runs: 2 to 4 s each on 4 vCPUs (AMD EPYC), summing to 50 s.", "Its runs, timed or not, include those on the perfect crystal, and the semilocal search for the defect's structures."]}}